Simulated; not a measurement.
{"formula": "C28H38Br2Cu2N2P2PtS2", "space_group": "P-1", "property": "refractive index and optical absorption", "method": {"name": "r²SCAN+rVV10 by independent particles, moved to HSE06's gap, without excitons, local fields, phonons or spin–orbit coupling", "program": "dft", "known_error": "In our tests on 54 crystals with direct gaps over 1.2 eV, it missed the refractive index measured below the gap by 3% on average, while Abbe numbers were about a quarter too high, and absorption near the edge was often only half the measured."}, "notes": ["Local fields would lower the index and the absorption most for light polarised perpendicular to its chains. If p, d or f levels of Pt form a band edge, spin–orbit coupling mixes them, which can shrink the spread between polarisations.", "The onsets share the error of HSE06's gap. In our tests on nine compounds of Pd, Pt or Ir without moments, none an oxide, fluoride or chloride, HSE06 missed the measured gap by 0.3 eV on average, either way.", "Coordinates of k are in the reciprocal axes of the conventional cell.", "The remaining notes are on the crystal's structure and ground state.", "r²SCAN binds monovalent Cu in halides too weakly against divalent Cu and the metal, by 0.3 to 0.5 eV for each Cu atom in our tests against measurement. So it makes the real CuCl, CuBr and CuI unstable, and halides with less Cu too stable.", "r²SCAN+rVV10 puts Cu's and Ag's filled d levels too high, so such a compound's gap is typically 0.6 to 1.1 eV too narrow, and can close."], "values": {"refractive_index_at_long_wavelengths": 1.86, "electronic_permittivity": 3.47, "refractive_index_at_589_nm": 1.95, "refractive_index_at_589_nm_by_polarisation": {"at 48° from a": 1.77, "at 28° from c": 1.86, "at 40° from b": 2.19}, "birefringence_at_long_wavelengths": 0.32, "birefringence_at_589_nm": 0.424, "abbe_number": 11, "onset_of_direct_absorption_at_1_per_μm_eV": 3.44, "onset_above_band_gap_eV": 0.12, "onset_of_direct_absorption_at_10_per_μm_eV": 3.44, "direct_absorption_at_589_nm_per_μm": 0, "efficiency_of_an_ideal_solar_cell_0.5_μm_thick_by_direct_absorption_percent": 1.4}, "structure": {"cell": {"a": 9.076, "b": 9.545, "c": 9.897, "alpha": 78.07, "beta": 82.98, "gamma": 89.43}, "sites": [["N", "2i", 0.0352, 0.7244, 0.4601], ["H", "2i", 0.0284, 0.354, 0.0775], ["H", "2i", 0.0381, 0.601, 0.1897], ["H", "2i", 0.0866, 0.6594, 0.7593], ["H", "2i", 0.1159, 0.4676, 0.3142], ["H", "2i", 0.1186, 0.1532, 0.3645], ["H", "2i", 0.159, 0.9854, 0.317], ["H", "2i", 0.1642, 0.0743, 0.6363], ["H", "2i", 0.1649, 0.686, 0.9081], ["H", "2i", 0.1729, 0.9035, 0.5884], ["H", "2i", 0.2201, 0.373, 0.6029], ["H", "2i", 0.2267, 0.6171, 0.2157], ["H", "2i", 0.2309, 0.1452, 0.2043], ["H", "2i", 0.2825, 0.9401, 0.7151], ["H", "2i", 0.3356, 0.8387, 0.4021], ["H", "2i", 0.3393, 0.5942, 0.466], ["H", "2i", 0.41, 0.4378, 0.9613], ["H", "2i", 0.4731, 0.3364, 0.1751], ["H", "2i", 0.4908, 0.7558, 0.3223], ["H", "2i", 0.4978, 0.9409, 0.3262], ["Pt", "1a", 0, 0, 0], ["Cu", "2i", 0.3561, 0.0922, 0.9561], ["C", "2i", 0.0661, 0.7015, 0.8543], ["C", "2i", 0.0709, 0.6618, 0.3737], ["C", "2i", 0.1159, 0.5817, 0.2671], ["C", "2i", 0.1361, 0.0979, 0.2779], ["C", "2i", 0.1514, 0.1513, 0.9142], ["C", "2i", 0.1765, 0.9596, 0.6736], ["C", "2i", 0.2396, 0.2562, 0.8693], ["C", "2i", 0.2851, 0.4377, 0.6525], ["C", "2i", 0.3041, 0.3899, 0.793], ["C", "2i", 0.3532, 0.5628, 0.5749], ["C", "2i", 0.3939, 0.4733, 0.853], ["C", "2i", 0.4419, 0.6452, 0.6355], ["C", "2i", 0.4563, 0.836, 0.3831], ["C", "2i", 0.461, 0.5987, 0.776], ["P", "2i", 0.0286, 0.8915, 0.8103], ["S", "2i", 0.4656, 0.1967, 0.4551], ["Br", "2i", 0.3913, 0.8392, 0.0283]], "relaxed_in": "r²SCAN+rVV10", "starting_structure": "a measured one from the Crystallography Open Database"}, "ground_state": {"method": "r²SCAN+rVV10", "program": "dft", "energy_above_hull_meV_per_atom": 207, "magnetic_order": "none"}, "notes_on_the_results": {"notes": ["Every transition is moved up by 0.78 eV, which makes the least direct gap 3.44 eV, as in HSE06. The band gap in HSE06 is 3.32 eV, and without phonons nothing is absorbed between the two.", "The transition across r²SCAN+rVV10's least direct gap, at the zone-boundary point k = (0.5, −0.5, 0), is allowed: its Kane energy 2|p|²/m is 1.32 eV, as a mean over polarisations.", "Some polarisation reaches 1 per μm at 3.44 eV, and at 4.05 eV all of them do, a spread of 0.60 eV. The first polarisation lies at 42° from b and the last at 21° from c, 89° apart.", "Up to 10 eV, the mean ε₂, smoothed by 0.1 eV, has 5 peaks, of which the lowest in energy and the most prominent are 4.3 at 3.5 eV, 3.0 at 4.2 eV, 2.4 at 6.7 eV and 3.1 at 8.9 eV.", "The remaining notes are on the crystal's structure and ground state.", "The crystal's relaxation began in space group P1 with 77 atoms in the primitive cell, and ended within 0.03 Å of the higher symmetry of space group P-1."]}, "run_times": {"this_property": ["HSE06 single point with band energies (77 atoms, 12 k-points, bands at 8 k-points): 77 s on 32 vCPUs (AMD EPYC).", "r²SCAN+rVV10 single point with independent-particle optics (77 atoms, 3×3×3 k-mesh, 326 bands, k·p interpolation between the k-points): 2.3 min on 16 vCPUs (AMD EPYC).", "r²SCAN+rVV10 single point with independent-particle optics (77 atoms, 3×3×3 k-mesh, 1 k-point for the optics, 115 empty bands): 1.7 min on 16 vCPUs (AMD EPYC).", "Together these used 1.8 vCPU-hours."]}}